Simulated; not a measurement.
{"formula": "Ti2Mn2CoIrGe2", "space_group": "P-4m2", "property": "Mössbauer parameters", "of": {"nucleus": "193Ir"}, "method": {"name": "r²SCAN", "program": "dft", "known_error": "These runs use's own PAW data, which differ from the ground state's."}, "notes": ["Spin–orbit coupling is left out, which can move the gradients at and beside Ir. In our tests it moved some heavy elements' by next to nothing, and Bi's in Bi₂Se₃ by over half.", "The remaining notes are on the crystal's structure and ground state.", "r²SCAN puts the magnetic metals Cr, Fe and Co too low in energy beside many of their compounds, so one that has been made can seem unstable, most of all where that element is among its competing phases."], "caution": "The crystal's structure or ground state is in some doubt; see the notes after the results.", "values": {"sites": {"Ir": {"isomer_shift_mm_per_s": 0.26, "quadrupole_splitting_mm_per_s": 0.29, "Vzz_1e21_V_per_m2": 1.86, "asymmetry": 0, "Vzz_axis": "along c"}}}, "structure": {"cell": {"a": 4.15, "c": 5.887}, "sites": [["Ti", "2g", 0, 0.5, 0.2442], ["Mn", "1a", 0, 0, 0], ["Mn", "1c", 0.5, 0.5, 0.5], ["Co", "1b", 0.5, 0.5, 0], ["Ir", "1d", 0, 0, 0.5], ["Ge", "2g", 0, 0.5, 0.7606]], "relaxed_in": "r²SCAN", "starting_structure": "a calculated one from the Open Quantum Materials Database"}, "ground_state": {"method": "r²SCAN", "program": "dft", "energy_above_hull_meV_per_atom": 171, "magnetic_order": "none"}, "notes_on_the_results": {"notes": ["The parameters are for atoms at rest. Velocities are for the γ ray of 73 keV. The splitting has the sign of eQVzz, for the ground level's tabulated quadrupole moment Q of +751 mb (Stone, IAEA, INDC(NDS)-0833, 2021).", "By Löwdin's projections in the DFT code, Ir's d orbitals hold 8.05 electrons, and dxy + dx²−y² − (dxz + dyz)/2 − dz² is +0.01, with z along the axis of Vzz. These counts move charge from anions to cations, so they compare only between sites with like neighbours, and to about 0.03 electron. A positive imbalance makes Vzz more positive, but uneven p orbitals, which aren't counted, often outweigh it.", "The isomer shift is against Ir metal, from the density at the nucleus by a straight line that is fitted to the measured shifts of 7 sites. So few sites make the known error itself unsure, and five of them are complex ions, which we calculated in salts of our own choice.", "The remaining notes are on the crystal's structure and ground state.", "The ground state's bands, in r²SCAN, touch or overlap only slightly, and that functional can close a real gap."]}, "run_times": {"this_property": ["r²SCAN single point with electric field gradients (8 atoms, 3,920 k-points): 57 s on 4 vCPUs (Intel Xeon).", "r²SCAN single point with electric field gradients on a coarser k-mesh as a check (8 atoms, 1,792 k-points): 2.0 min on 4 vCPUs (Intel Xeon).", "r²SCAN single point (8 atoms, 864 k-points): 44 s on 4 vCPUs (AMD EPYC).", "Together these used 15 vCPU-minutes."]}}